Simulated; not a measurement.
{"formula": "Tl2YbP2S7", "space_group": "C2/m", "property": "relaxed structure and formation energy", "method": {"name": "r²SCAN+rVV10", "program": "our DFT code", "known_error": "On compounds with a large volume per atom in our tests, it missed measured formation enthalpies by 0.06 eV per atom and volumes by 1.7% on average. Its competing phases and elements may have used any of our builds. Put on one zero, their energies agreed within 0.13 meV per atom in nine of ten, but about one magnetic run in fifty ended in another state."}, "notes": ["The values with spin–orbit coupling rest on a further run, with no atom moved and the spins started along c. All the others leave it out. In our tests on six compounds, our DFT code and VASP differed by 0.01 eV per atom on average in the coupling's effect on the formation energy.", "The hull is built from a list of measured and predicted phases of these elements, in the same method. Most of those were relaxed by a learned potential and then loosely by DFT, which in a few left the potential's cell as it was.", "Without spin–orbit coupling, which lowers free atoms of Tl, Pb, Bi and Po, the cohesive energy is too high.", "A label such as Tl1 counts that element's sites, in the structure's order.", "Our list of phases has no other structure of this formula, so none was compared.", "r²SCAN binds trivalent Yb too weakly, by about 0.6 eV for each Yb atom beyond its usual error, and divalent YbCl₂ by 0.4, in our tests against measurement. It also puts Yb's filled 4f levels too high, which narrows the gap of a compound of divalent Yb or closes it.", "Beside the open 4f shell of trivalent Ce, Eu or Yb, the gap in r²SCAN+rVV10 usually opens at the 4f levels, and was 4 to 8 times too narrow in our tests on five oxides.", "r²SCAN+rVV10 can choose the wrong magnetic order, or give one to a crystal that really has none."], "caution": "Some of these results are doubtful; see the notes after them.", "structure": {"cell": {"a": 20.666, "b": 6.599, "c": 9.117, "beta": 108.56}, "sites": [["Tl", "4i", 0.0128, 0, 0.2583], ["Tl", "4i", 0.317, 0, 0.6828], ["Yb", "4i", 0.3371, 0, 0.1591], ["P", "4i", 0.1649, 0, 0.0499], ["P", "4i", 0.4491, 0, 0.5174], ["S", "4i", 0.2215, 0, 0.9018], ["S", "4i", 0.2292, 0, 0.2726], ["S", "4i", 0.4703, 0, 0.7468], ["S", "8j", 0.1008, 0.2509, 0.5923], ["S", "8j", 0.1035, 0.2492, 0.0104]], "relaxed_in": "r²SCAN+rVV10", "before_relaxation": {"source": "a guess, made by putting other elements into another crystal's structure, and relaxing or resizing it with learned potentials", "space_group": "C2/m", "cell": {"a": 21.859, "b": 6.628, "c": 9.585, "beta": 111.54}, "sites": [["Tl", "4i", 0.0044, 0, 0.2662], ["Tl", "4i", 0.3208, 0, 0.6989], ["Yb", "4i", 0.3355, 0, 0.1515], ["P", "4i", 0.1687, 0, 0.0519], ["P", "4i", 0.4494, 0, 0.5063], ["S", "4i", 0.2182, 0, 0.9074], ["S", "4i", 0.2356, 0, 0.2646], ["S", "4i", 0.466, 0, 0.7256], ["S", "8j", 0.0981, 0.2535, 0.6058], ["S", "8j", 0.109, 0.2477, 0.0114]]}}, "values": {"formation_energy_eV_per_atom": -0.804, "energy_above_hull_meV_per_atom": 0, "cohesive_energy_eV_per_atom": 3.77, "band_gap_eV": 0.08, "gap_is_direct": true, "least_direct_gap_eV": 0.08, "density_g_per_cm3": 4.89, "volume_Å3_per_atom": 24.56, "magnetic_order": "antiferromagnetic", "kind_of_order_is_decided_in_this_method": false, "net_moment_μB_per_formula_unit": 0.0, "formation_energy_with_spin_orbit_eV_per_atom": -0.782, "band_gap_with_spin_orbit_eV": 0.07, "dimensions_of_bonding": 3, "is_polar": false, "nearest_neighbours_Å": {"P–S": 2.0, "Yb–S": 2.74, "Tl–S": 3.03}, "neighbours": {"Tl1": "10 S at 3.28 to 3.75 Å [1 more S at 4.43 Å]", "Tl2": "7 S at 3.03 to 3.60 Å [2 more S at 3.82 Å]", "Yb": "8 S (6 at 2.74 to 2.80 and 2 at 3.50 Å) [1 more S at 3.80 Å]", "P1": "4 S (3 at 2.04 and 1 at 2.05 Å)", "P2": "3 S (1 at 2.00 and 2 at 2.03 Å) and 1 P at 2.22 Å", "S1": "1 P at 2.05 Å, 3 Yb (1 at 2.76 and 2 at 3.50 Å) and 1 Tl at 3.22 Å", "S2": "1 P at 2.04 Å, 1 Yb at 2.74 Å and 3 Tl (2 at 3.49 and 1 at 3.60 Å)", "S3": "1 P at 2.00 Å and 3 Tl (1 at 3.03 and 2 at 3.32 Å)", "S4": "1 P at 2.03 Å, 1 Yb at 2.76 Å and 2 Tl at 3.43 and 3.48 Å", "S5": "1 P at 2.04 Å, 1 Yb at 2.80 Å and 3 Tl (1 at 3.21, 1 at 3.28 and 1 at 3.75 Å)"}, "shortest_distances_of_other_pairs_Å": {"Yb–P": 3.35, "Tl–P": 3.51}, "lowest_mixture_of_other_formulas": [{"formula": "Tl2P2S6", "space_group": "Immm", "share_of_atoms": 0.625, "formation_energy_eV_per_atom": -0.418, "structure_is_from": "the Materials Project"}, {"formula": "Yb3S4", "space_group": "I-43d", "share_of_atoms": 0.146, "formation_energy_eV_per_atom": -2.28, "structure_is_by_analogy": true}, {"formula": "Tl4P2S6", "space_group": "Pbca", "share_of_atoms": 0.125, "formation_energy_eV_per_atom": -0.497, "structure_is_from": "the Materials Project"}, {"formula": "YbPS3", "space_group": "P2_1/c", "share_of_atoms": 0.104, "formation_energy_eV_per_atom": -1.239, "structure_is_by_analogy": true}], "energy_above_that_mixture_meV_per_atom": -19}, "notes_on_the_results": {"notes": ["DFT reaches this structure both by itself and after a learned potential has taken the relaxation's first steps. No distortion of lower symmetry was looked for, except any that an order of spins or orbitals brings, so the crystal may be unstable against one.", "Through its 10 S, Tl1 shares faces with 2 Tl, edges with 2 Tl, 2 Yb and 4 P, and corners with 4 Tl, 4 Yb and 2 P. Through its 7 S, Tl2 shares a face with 1 Yb, edges with 4 Tl, 2 Yb and 2 P, and corners with 4 Tl, 1 Yb and 3 P. Through its 8 S, Yb shares a face with 1 Tl, edges with 4 Tl, 2 Yb and 4 P, and corners with 5 Tl and 2 Yb. Through its 4 S, P1 shares edges with 4 Tl and 3 Yb, and corners with 2 Tl. Through its 3 S, P2 shares edges with 2 Tl and 1 Yb, and corners with 3 Tl.", "The formation energy is relative to hcp Tl, fcc Yb, black P (measured enthalpies usually start from red P or else from white P, which lies higher) and orthorhombic S₈.", "The magnetic order is undecided, since the lowest states are too close to rank with confidence.", "The band gap is direct, at a point near k = (0, 0.29, 0). The conduction bands are as low at the zone-boundary point k = (0.5, 0.5, −0.5), to within 0.01 eV. Here k is in the reciprocal axes of the conventional cell.", "Spin–orbit coupling changes the gap by at most a third, and on average narrows the direct gaps by under a third of the least one, so the bands are taken not to be inverted by it."]}, "run_times": {"relaxation_and_ground_state": ["The learned potential PET-MAD, first guess at the structure, which DFT may not use (24 atoms): 15 s on 4 vCPUs (AMD EPYC).", "Our DFT code, r²SCAN+rVV10 single point, 21 runs: from 13 s (24 atoms, 72 k-points, light settings) to 94 s (48 atoms, 32 k-points, spin-polarised, light settings) on 16 vCPUs, summing to 15 min.", "Our DFT code, r²SCAN+rVV10 relaxation, 5 runs (24 atoms, spin-polarised): from 21 s (36 k-points, 4 steps) to 4.6 min (160 k-points, 4 steps) on 16 vCPUs, summing to 9.0 min.", "Our DFT code, r²SCAN+rVV10 single point, 4 runs (spin-polarised): from 92 s (24 atoms, 16 k-points) to 2.9 min (48 atoms, 36 k-points, light settings) on 16 vCPUs (Intel Xeon), summing to 8.2 min.", "Our DFT code, r²SCAN+rVV10 single point with band energies, 4 runs (24 atoms, spin-polarised): from 35 s (60 k-points, bands at 14 k-points) to 5.0 min (160 k-points, bands at 139 k-points) on 16 vCPUs, summing to 9.9 min.", "Our DFT code, r²SCAN+rVV10+SOC single point with band energies, 2 runs (24 atoms, 60 k-points): 3.7 min (bands at 14 k-points) and 4.2 min (with a search for the band edges over many further k-points) on 16 vCPUs (Intel Xeon).", "Together these used 13 vCPU-hours."]}}